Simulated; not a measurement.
{"formula": "MgGa5", "space_group": "Cmmm", "property": "electric field gradients and quadrupole couplings", "method": {"name": "r²SCAN", "program": "dft", "known_error": "In our tests on 74 crystals, 83 quadrupole couplings of various elements lay typically 10% from the measured ones, and within 25% four times in five, though small ones can be far off."}, "notes": ["The gradients are for atoms at rest. Vzz is the tensor's principal value of largest size. A coupling is the size of eQVzz/h, for the isotope's tabulated quadrupole moment Q (Stone, IAEA, INDC(NDS)-0833, 2021). A site's number counts its element's sites in the structure's order."], "caution": "Some of these results are doubtful; see the notes after them.", "values": {"sites": {"Mg": {"Vzz_1e21_V_per_m2": -0.01}, "Ga1": {"Vzz_1e21_V_per_m2": 3.32, "asymmetry": 0.29, "Vzz_axis": "along b", "isotope": "69Ga", "quadrupole_coupling_size_MHz": 13.7, "highest_NQR_line_MHz": 6.96}, "Ga2": {"Vzz_1e21_V_per_m2": 0.57, "asymmetry": 0.8, "Vzz_axis": "along c", "isotope": "69Ga", "quadrupole_coupling_size_MHz": 2.34, "highest_NQR_line_MHz": 1.29}, "Ga3": {"Vzz_1e21_V_per_m2": 1.74, "asymmetry": 0.5, "Vzz_axis": "along a", "isotope": "69Ga", "quadrupole_coupling_size_MHz": 7.18, "highest_NQR_line_MHz": 3.74}}}, "structure": {"cell": {"a": 4.215, "b": 12.451, "c": 4.088}, "sites": [["Mg", "2a", 0, 0, 0], ["Ga", "2c", 0.5, 0, 0.5], ["Ga", "4i", 0, 0.3326, 0], ["Ga", "4j", 0, 0.1705, 0.5]], "relaxed_in": "r²SCAN", "starting_structure": "a calculated one from the Alexandria database"}, "ground_state": {"method": "r²SCAN", "program": "dft", "energy_above_hull_meV_per_atom": 109, "magnetic_order": "none"}, "notes_on_the_results": {"notes": ["At Ga2, a coarser mesh of k-points changes the gradient by 17%.", "By Löwdin's projections, Ga1's p orbital along the axis of Vzz holds 0.60 electrons, and the two across it 0.78 each on average; Ga2's p orbital along the axis of Vzz holds 0.61 electrons, and the two across it 0.68 each on average; Ga3's p orbital along the axis of Vzz holds 0.60 electrons, and the two across it 0.69 each on average. These counts move charge from anions to cations, so they compare only between sites with like neighbours, and to about 0.03 electron. In our tests an imbalance of under 0.2 electron followed the gradient poorly.", "At Mg, a coarser mesh of k-points may change the gradient by up to a quarter, or by 0.04 × 10²¹ V/m² where it is small.", "At Mg the asymmetry comes out as 0.62, and 25Mg's coupling and highest NQR line as 0.065 and 0.018 MHz. Only Vzz is given as a value, and it shows only that the gradient is near zero, since in a metal so small a one may be mostly the k-mesh's noise.", "Where the asymmetry is near 1, Vzz's sign and axis say little."]}, "run_times": {"this_property": ["r²SCAN single point with electric field gradients (6 atoms, 3,900 k-points): 15 s on 16 vCPUs (AMD EPYC).", "r²SCAN single point with electric field gradients (6 atoms, 1,650 k-points): 26 s on 4 vCPUs (AMD EPYC).", "r²SCAN single point (6 atoms, 768 k-points): 21 s on 4 vCPUs (AMD EPYC).", "Together these used 7.1 vCPU-minutes."]}}